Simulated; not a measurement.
{"material": "amorphous SiO₂/largely crystalline HfO₂ with an oxide layer of 75% Ho and 25% Ba", "family": "dipole layers between amorphous silica and largely crystalline hafnia", "design": {"dopant": "Ba", "codopant": "Ho", "share": 75}, "added_cations_1e14_per_cm2": {"Ba": 1.81, "Ho": 5.44}, "method": "Learned potentials made this structure. NEP89 quenched the two films, and PET-MAD relaxed them, and then, with every mass set to 25 u, melted the middle of the stack at 5000 K, held it at 3200 K for 4.5 ps, cooled it to 1400 K in 9 ps and then to 100 K, and relaxed it. r²SCAN in our DFT code at 500 eV (PAW, Γ point, dipole correction) then relaxed it for up to 12 steps, towards 0.12 eV/Å. Atoms tagged 0 stayed where the potentials put them, and those tagged 2 moved as one body. The undoped stacks' and crystalline oxides' values were calculated beforehand in our DFT code, with the same PAW files. A threshold shift is the vacuum step of a blank, which is the same stack with a layer of HfO₂, less this stack's. The learned potential is poor for open 4f shells, so it melted Y in place of Ho, and only the DFT relaxation tells the two apart. There Ho is trivalent, with its 4f electrons held in the core, so their levels are left out of the gap.", "check_against_measurements": "This method missed its check: for six elements, differences between mean shifts were 0.32 V off, where 0.25 was allowed and predicting no change gives 0.44. That supports a large change's direction, and not its size. The other quantities are unchecked. No measured shift was compared for Ba. No measured shift was compared for Ho.", "limits": "There is no silicon channel, gate metal or fixed charge, and the layer was put at the interface by hand. The potentials have no explicit long-range electrostatics. PET-MAD's energies favour large dipoles more than r²SCAN's do, so it probably exaggerates differences between layers. The slab's free faces can set its gap. The melt's height is fixed by an assumed volume for each oxide, which the added thickness mostly repeats.", "note": "This is one small glass. Its step scatters from glass to glass by 0.6 to 1.2 V, depending on the layer, so only the mean of many is a prediction. A state's shares are as our DFT code divides it among the atoms, and another division would give other shares.", "caution": "Some of these results are doubtful; see the notes after them.", "zero_of_the_shifts": "The blank only adds HfO₂ to HfO₂, which should shift nothing, yet its vacuum step lies 0.26 ± 0.05 V from that of the stack with no layer, for an unknown cause. So the zero of these shifts is unsure by about that much, and those from the blank were mostly more negative than the measured ones.", "threshold_shift_of_all_cells_V": {"mean": -0.553, "standard_error": 0.078, "cells": 128, "mean_from_the_stack_with_no_layer": -0.289}, "r2SCAN": {"vacuum_step_hafnia_less_silica_eV": -1.194, "slab_gap_eV": 4.263, "highest_filled_state_shares": {"O": 0.93, "Si": 0.07, "Hf": 0.0, "Ho": 0.0, "Ba": 0.0}, "lowest_empty_state_shares": {"O": 0.39, "Si": 0.0, "Hf": 0.61, "Ho": 0.0, "Ba": 0.0}, "threshold_shift_V": 0.244, "largest_force_left_eV_per_angstrom": 0.102, "dopants": {"Ba": {"effective_coordination_number": 5.87, "oxygen_bond_angstrom": 2.708, "share_of_its_oxygens_on_Si": 0.43, "share_of_its_oxygens_on_Hf": 0.64}, "Ho": {"effective_coordination_number": 5.29, "oxygen_bond_angstrom": 2.242, "share_of_its_oxygens_on_Si": 0.29, "share_of_its_oxygens_on_Hf": 0.75}}, "Si_O_Si_bridges": 43, "oxygens_on_one_Si": 9, "O_O_bonds": 0}, "structure_from_the_learned_potentials": {"cell_angstrom": [10.5, 10.5, 29.0], "elements": "O O O O Si O O Si O O O Si O O Si O O Si O O O O O O O O O O Si O Si O Si O O Si O Si O O O O Si O Si O O Si O O Si Si Si O O Si O O O O O Si Si O Si Si O Si Si Si O O O O O O O O O O Hf Hf Hf Hf Hf O Hf O O Hf Hf O O O O O O O O Hf O O O Hf Hf O Hf O O Hf Hf O Hf O O Hf O O O O O O Hf O O Hf Hf Hf O O Hf Hf Hf O Hf O O O O O O O O O Ho O O O Ho O O O Ho Ba O O O Ba O O Ho Ho Ho", "tags": "0100001010110000100011001011011001110111011010101010100011111110001101102121212122212111221212222211221212211112222121111221121121112222111112211111111111111111111", "positions_angstrom": [[1.927, 1.31, 7.527], [0.49, 8.007, 14.611], [3.949, 4.829, 5.756], [0.362, 1.265, 5.406], [1.901, 1.433, 5.894], [4.692, 8.739, 5.272], [7.438, 5.027, 12.804], [2.369, 4.428, 5.886], [10.299, 0.156, 14.213], [0.579, 6.617, 7.33], [1.513, 6.31, 11.688], [6.802, 5.633, 11.458], [9.398, 4.539, 7.107], [5.057, 4.369, 7.956], [8.849, 8.543, 5.951], [2.846, 0.21, 5.38], [0.956, 0.114, 9.776], [0.757, 1.27, 8.643], [10.086, 7.746, 5.23], [2.122, 8.178, 5.751], [0.631, 1.489, 12.182], [9.826, 4.941, 11.985], [7.41, 8.107, 5.318], [7.438, 3.297, 8.332], [5.112, 2.469, 9.558], [5.612, 6.641, 6.565], [5.236, 7.996, 9.513], [6.621, 9.176, 11.513], [5.364, 5.053, 6.526], [1.714, 3.808, 11.565], [4.698, 1.237, 10.487], [6.166, 9.104, 7.39], [8.04, 3.655, 6.855], [3.161, 1.6, 11.054], [0.28, 5.156, 9.484], [10.377, 8.327, 8.136], [9.86, 1.13, 7.839], [0.289, 9.456, 15.345], [5.792, 1.107, 11.69], [0.903, 2.505, 9.663], [2.357, 2.89, 5.332], [0.194, 9.378, 11.966], [8.981, 4.727, 13.39], [6.804, 4.389, 6.044], [1.644, 2.245, 11.094], [1.598, 4.3, 7.341], [6.063, 8.144, 16.508], [5.981, 8.136, 6.082], [8.52, 0.476, 12.136], [1.528, 5.65, 5.131], [6.876, 0.043, 12.38], [9.491, 1.085, 6.252], [6.025, 3.671, 9.068], [8.904, 10.156, 5.8], [3.611, 9.394, 7.578], [0.962, 7.053, 5.812], [5.488, 6.627, 11.828], [2.502, 8.849, 11.069], [0.15, 8.102, 9.701], [0.701, 9.377, 7.4], [6.359, 4.48, 10.429], [10.068, 0.27, 12.554], [6.16, 7.813, 10.828], [8.875, 8.168, 7.526], [4.966, 9.235, 8.469], [0.256, 5.11, 7.845], [7.508, 6.855, 10.608], [0.684, 5.077, 11.117], [3.306, 9.262, 5.978], [1.061, 9.204, 10.53], [4.841, 10.486, 9.49], [8.444, 2.309, 6.032], [2.492, 6.67, 23.807], [2.409, 2.148, 17.957], [2.487, 1.421, 23.81], [2.863, 6.748, 14.706], [5.989, 9.11, 23.866], [2.023, 6.078, 17.365], [4.236, 1.461, 21.856], [7.462, 2.911, 18.246], [9.49, 5.299, 22.336], [4.24, 2.714, 23.44], [0.741, 7.963, 23.437], [9.281, 4.013, 18.144], [7.738, 7.963, 23.437], [4.296, 0.403, 17.862], [0.719, 6.317, 19.082], [9.217, 0.025, 20.249], [7.739, 1.463, 21.855], [0.74, 2.713, 23.438], [0.949, 2.015, 19.678], [2.49, 9.111, 23.869], [5.992, 5.476, 20.288], [0.741, 4.184, 22.049], [0.736, 1.462, 21.854], [2.49, 3.862, 23.867], [9.488, 6.667, 23.808], [7.737, 6.713, 21.853], [0.822, 4.106, 18.78], [3.789, 1.968, 16.428], [5.988, 6.67, 23.807], [9.49, 3.859, 23.861], [0.634, 8.288, 18.834], [2.492, 0.049, 22.341], [9.521, 9.573, 18.458], [5.989, 1.421, 23.81], [5.989, 5.3, 22.336], [10.015, 5.935, 17.27], [9.455, 5.673, 20.025], [7.6, 6.595, 19.745], [4.095, 1.546, 19.741], [7.739, 9.436, 22.05], [5.99, 0.05, 22.34], [9.49, 9.107, 23.861], [5.99, 3.861, 23.864], [7.82, 1.47, 19.686], [4.237, 6.711, 21.85], [3.844, 8.18, 18.385], [1.275, 4.525, 14.696], [5.69, 2.512, 16.077], [7.554, 5.383, 18.0], [4.239, 4.184, 22.05], [4.239, 7.962, 23.438], [8.222, 7.965, 18.407], [2.664, 3.003, 20.251], [7.74, 2.714, 23.438], [0.839, 6.129, 15.632], [5.925, 4.107, 17.354], [4.24, 9.434, 22.051], [6.066, 8.008, 19.911], [2.9, 4.214, 18.469], [4.43, 6.825, 19.795], [9.491, 0.049, 22.338], [0.743, 9.436, 22.051], [2.49, 5.299, 22.337], [7.739, 4.186, 22.048], [5.943, 0.594, 20.136], [4.59, 5.591, 18.222], [0.431, 0.528, 18.36], [2.473, 0.325, 20.153], [6.003, 5.5, 15.847], [9.49, 1.417, 23.81], [0.738, 6.71, 21.853], [9.838, 2.937, 16.642], [7.814, 6.818, 16.288], [2.753, 2.023, 14.796], [6.668, 10.422, 13.922], [2.541, 5.798, 20.01], [4.266, 6.846, 16.427], [3.677, 4.0, 16.55], [9.539, 9.342, 16.362], [9.501, 2.68, 19.765], [2.044, 7.841, 12.942], [3.742, 4.31, 13.782], [7.791, 0.198, 18.1], [1.688, 9.877, 16.004], [9.182, 3.212, 13.889], [7.842, 1.262, 15.603], [9.252, 5.817, 14.612], [4.776, 3.124, 18.764], [0.561, 2.545, 14.895], [5.958, 9.399, 18.246], [2.277, 9.781, 18.136]]}, "structure_after_r2SCAN": {"cell_angstrom": [10.5, 10.5, 29.0], "elements": "O O O O Si O O Si O O O Si O O Si O O Si O O O O O O O O O O Si O Si O Si O O Si O Si O O O O Si O Si O O Si O O Si Si Si O O Si O O O O O Si Si O Si Si O Si Si Si O O O O O O O O O O Hf Hf Hf Hf Hf O Hf O O Hf Hf O O O O O O O O Hf O O O Hf Hf O Hf O O Hf Hf O Hf O O Hf O O O O O O Hf O O Hf Hf Hf O O Hf Hf Hf O Hf O O O O O O O O O Ho O O O Ho O O O Ho Ba O O O Ba O O Ho Ho Ho", "tags": "0100001010110000100011001011011001110111011010101010100011111110001101102121212122212111221212222211221212211112222121111221121121112222111112211111111111111111111", "positions_angstrom": [[1.927, 1.31, 7.527], [0.146, 8.055, 14.32], [3.949, 4.829, 5.756], [0.362, 1.265, 5.406], [1.901, 1.433, 5.894], [4.692, 8.739, 5.272], [7.362, 4.904, 12.696], [2.369, 4.428, 5.886], [10.103, 0.274, 14.041], [0.579, 6.617, 7.33], [1.42, 6.35, 11.728], [6.736, 5.558, 11.382], [9.398, 4.539, 7.107], [5.057, 4.369, 7.956], [8.849, 8.543, 5.951], [2.846, 0.21, 5.38], [0.957, 0.125, 9.74], [0.757, 1.27, 8.643], [10.086, 7.746, 5.23], [2.122, 8.178, 5.751], [0.598, 1.561, 12.059], [9.757, 4.9, 11.888], [7.41, 8.107, 5.318], [7.438, 3.297, 8.332], [5.13, 2.344, 9.422], [5.612, 6.641, 6.565], [5.206, 7.924, 9.425], [6.738, 9.138, 11.228], [5.364, 5.053, 6.526], [1.71, 3.875, 11.483], [4.677, 1.213, 10.456], [6.166, 9.104, 7.39], [8.04, 3.655, 6.855], [3.166, 1.657, 11.015], [0.27, 5.193, 9.466], [10.38, 8.3, 8.116], [9.86, 1.13, 7.839], [-0.019, 9.49, 15.074], [5.78, 1.048, 11.642], [0.914, 2.539, 9.606], [2.357, 2.89, 5.332], [0.179, 9.464, 11.883], [8.904, 4.656, 13.277], [6.804, 4.389, 6.044], [1.648, 2.306, 11.04], [1.598, 4.3, 7.341], [5.765, 8.346, 16.206], [5.981, 8.136, 6.082], [8.5, 0.548, 11.856], [1.528, 5.65, 5.131], [6.934, -0.036, 12.168], [9.491, 1.085, 6.252], [5.998, 3.613, 9.036], [8.904, 10.156, 5.8], [3.611, 9.394, 7.578], [0.962, 7.053, 5.812], [5.511, 6.644, 11.77], [2.478, 8.827, 10.973], [0.112, 8.102, 9.683], [0.704, 9.351, 7.384], [6.183, 4.386, 10.436], [10.015, 0.381, 12.388], [6.193, 7.742, 10.688], [8.875, 8.168, 7.526], [4.966, 9.235, 8.469], [0.256, 5.11, 7.845], [7.472, 6.701, 10.45], [0.637, 5.118, 11.095], [3.306, 9.262, 5.978], [1.044, 9.214, 10.459], [4.782, 10.409, 9.54], [8.444, 2.309, 6.032], [2.137, 6.904, 23.435], [1.817, 2.546, 17.204], [2.133, 1.654, 23.438], [2.576, 6.848, 14.511], [5.635, 9.344, 23.494], [1.708, 6.227, 17.104], [3.882, 1.694, 21.484], [7.064, 3.182, 18.032], [9.136, 5.533, 21.964], [3.885, 2.947, 23.068], [0.386, 8.196, 23.066], [8.907, 4.272, 17.894], [7.384, 8.197, 23.065], [3.885, 0.591, 17.529], [0.383, 6.512, 18.828], [8.91, 0.236, 19.881], [7.384, 1.697, 21.483], [0.385, 2.946, 23.066], [0.582, 2.219, 19.21], [2.136, 9.344, 23.497], [5.644, 5.669, 19.923], [0.387, 4.418, 21.678], [0.381, 1.695, 21.482], [2.136, 4.095, 23.495], [9.134, 6.901, 23.436], [7.382, 6.946, 21.481], [0.449, 4.339, 18.51], [3.581, 2.18, 16.108], [5.633, 6.903, 23.436], [9.135, 4.092, 23.489], [0.302, 8.488, 18.55], [2.138, 0.283, 21.969], [9.19, 9.758, 18.121], [5.635, 1.654, 23.438], [5.635, 5.533, 21.965], [9.692, 6.176, 17.022], [9.082, 5.883, 19.71], [7.231, 6.817, 19.391], [3.787, 1.714, 19.394], [7.385, 9.669, 21.678], [5.635, 0.283, 21.968], [9.136, 9.341, 23.489], [5.636, 4.095, 23.492], [7.487, 1.678, 19.329], [3.883, 6.944, 21.479], [3.532, 8.348, 18.013], [1.042, 4.552, 14.588], [5.476, 2.718, 15.684], [7.21, 5.641, 17.649], [3.885, 4.417, 21.678], [3.885, 8.195, 23.066], [7.844, 8.212, 18.088], [2.333, 3.149, 19.717], [7.386, 2.947, 23.066], [0.529, 6.209, 15.378], [5.617, 4.332, 16.964], [3.885, 9.667, 21.679], [5.692, 8.208, 19.56], [2.512, 4.414, 17.98], [4.071, 6.991, 19.426], [9.137, 0.282, 21.966], [0.389, 9.669, 21.679], [2.136, 5.532, 21.966], [7.385, 4.419, 21.677], [5.616, 0.778, 19.775], [4.275, 5.751, 17.873], [0.12, 0.691, 17.917], [2.134, 0.545, 19.737], [5.755, 5.742, 15.495], [9.136, 1.65, 23.438], [0.384, 6.944, 21.481], [9.447, 3.113, 16.486], [7.54, 7.075, 15.976], [2.604, 2.091, 14.464], [6.809, 10.187, 13.698], [2.217, 5.973, 19.695], [4.019, 7.031, 16.113], [3.48, 4.262, 16.104], [9.207, 9.375, 16.055], [9.164, 2.869, 19.448], [1.866, 8.004, 12.873], [3.511, 4.517, 13.487], [7.463, 0.419, 17.737], [1.407, 9.838, 15.715], [9.152, 3.153, 13.774], [7.602, 1.455, 15.242], [9.066, 5.811, 14.444], [4.337, 3.188, 18.19], [0.47, 2.582, 15.017], [5.634, 9.591, 17.911], [1.95, 9.876, 17.812]]}, "notes_on_the_results": {"known_limit": "Where our DFT code holds a lanthanide's 4f shell in the core, it uses pslibrary's PAW files with an added f projector. That projector was set by agreement with VASP, so a repeat in VASP isn't wholly independent. "}, "run_times": ["melt and quench of 2 cells with the learned potential PET-MAD, 64 runs (163 atoms): 2,783 to 5,676 s each on 4 vCPUs (AMD EPYC, Intel Xeon).", "r²SCAN relaxation in our DFT code, 128 runs (163 atoms): 131 to 1,271 s each on 16 vCPUs (AMD EPYC, Intel Xeon).", "HSE06 single point in our DFT code, 4 runs (163 atoms): 660 to 1,453 s each on 16 vCPUs (Intel Xeon)."]}